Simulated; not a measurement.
{"formula": "HgGa2S4", "space_group": "I-4", "property": "band gap", "method": {"name": "HSE06, without phonons or spin–orbit coupling, but for the values that name the coupling", "program": "dft", "known_error": "In our tests on 150 semiconductors to which it gave 1 to 4 eV, HSE06 missed the measured gap by 0.3 eV on average, and was up to about 1 eV too narrow in ionic ones."}, "notes": ["The change that spin–orbit coupling makes to the gap is from HSE06 made self-consistent with it."], "caution": "The crystal's structure or ground state is in some doubt; see the notes after the results.", "values": {"band_gap_eV": 2.66, "gap_type": "direct", "valence_top_at": "Γ", "conduction_bottom_at": "Γ", "least_direct_gap_eV": 2.66, "band_gap_with_spin_orbit_eV": 2.63, "least_direct_gap_with_spin_orbit_eV": 2.63}, "measured": ["The measured band gap is 3 eV, extrapolated to 0 K, by photoluminescence excitation, on a single crystal, taken here to be of the form with space group I-4 (Ursaki et al., Journal of Physics and Chemistry of Solids, 2002).", "A measured gap includes the effects of vibrations and of spin–orbit coupling, which usually narrow it, and an optical one is lower again by the exciton's binding. Where the gap is indirect, a value that isn't said to be direct or indirect may be the lowest direct gap.", "Measured: band gap 2.84 eV (single crystal, photoelectric measurements).", "Measured: band gap 2.84 eV (300 K, same data interpreted as direct gap, unpolarized, optical measurements).", "Measured: smallest direct gap 2.84 eV.", "Measured: smallest direct gap 2.85 eV (single crystal, 300 K, approximate, onset of direct transitions, Schottky barrier photosensitivity spectrum)."], "structure": {"cell": {"a": 5.588, "c": 10.26}, "sites": [["Hg", "2a", 0, 0, 0], ["Ga", "2b", 0, 0, 0.5], ["Ga", "2c", 0, 0.5, 0.25], ["S", "8g", 0.2306, 0.2269, 0.6365]], "relaxed_in": "r²SCAN", "starting_structure": "a measured one from the Crystallography Open Database"}, "ground_state": {"method": "r²SCAN", "program": "dft", "energy_above_hull_meV_per_atom": 0, "band_gap_eV": 2.05, "band_gap_with_spin_orbit_eV": 2.04, "magnetic_order": "none"}, "notes_on_the_results": {"notes": ["The remaining notes are on the crystal's structure and ground state.", "Learned potentials relaxed some other structures of this formula and put them higher, and DFT didn't calculate them, so one may still be lower."]}, "run_times": {"this_property": ["HSE06 single point with band energies (7 atoms, 4×4×4 k-mesh, bands at 1 k-point): 31 s on 16 vCPUs (Intel Xeon).", "HSE06 single point (7 atoms, 3×3×3 k-mesh): 6 s on 16 vCPUs (AMD EPYC).", "HSE06+SOC single point (7 atoms, 3×3×3 k-mesh): 29 s on 16 vCPUs (AMD EPYC).", "Together these used 18 vCPU-minutes."]}}